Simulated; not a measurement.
{"material": "amorphous SiO₂/largely crystalline HfO₂ with an oxide layer of 50% Ho and 50% Lu", "family": "dipole layers between amorphous silica and largely crystalline hafnia", "design": {"dopant": "Lu", "codopant": "Ho", "share": 50}, "added_cations_1e14_per_cm2": {"Ho": 3.63, "Lu": 3.63}, "method": "Learned potentials made this structure. NEP89 quenched the two films, and PET-MAD relaxed them, and then, with every mass set to 25 u, melted the middle of the stack at 5000 K, held it at 3200 K for 4.5 ps, cooled it to 1400 K in 9 ps and then to 100 K, and relaxed it. r²SCAN in our DFT code at 500 eV (PAW, Γ point, dipole correction) then relaxed it for up to 12 steps, towards 0.12 eV/Å. Atoms tagged 0 stayed where the potentials put them, and those tagged 2 moved as one body. The undoped stacks' and crystalline oxides' values were calculated beforehand in our DFT code, with the same PAW files. A threshold shift is the vacuum step of a blank, which is the same stack with a layer of HfO₂, less this stack's. The learned potential is poor for open 4f shells, so it melted Y in place of Ho, and only the DFT relaxation tells the two apart. There Ho is trivalent, with its 4f electrons held in the core, so their levels are left out of the gap.", "check_against_measurements": "This method missed its check: for six elements, differences between mean shifts were 0.32 V off, where 0.25 was allowed and predicting no change gives 0.44. That supports a large change's direction, and not its size. The other quantities are unchecked. No measured shift was compared for Ho. No measured shift was compared for Lu.", "limits": "There is no silicon channel, gate metal or fixed charge, and the layer was put at the interface by hand. The potentials have no explicit long-range electrostatics. PET-MAD's energies favour large dipoles more than r²SCAN's do, so it probably exaggerates differences between layers. The slab's free faces can set its gap. The melt's height is fixed by an assumed volume for each oxide, which the added thickness mostly repeats.", "note": "This is one small glass. Its step scatters from glass to glass by 0.6 to 1.2 V, depending on the layer, so only the mean of many is a prediction. A state's shares are as our DFT code divides it among the atoms, and another division would give other shares.", "caution": "Some of these results are doubtful; see the notes after them.", "zero_of_the_shifts": "The blank only adds HfO₂ to HfO₂, which should shift nothing, yet its vacuum step lies 0.26 ± 0.05 V from that of the stack with no layer, for an unknown cause. So the zero of these shifts is unsure by about that much, and those from the blank were mostly more negative than the measured ones. This layer's mean shift is negative from the blank and positive from the stack with no layer, so the calculation doesn't show which way it moves a threshold.", "threshold_shift_of_all_cells_V": {"mean": -0.219, "standard_error": 0.072, "cells": 128, "mean_from_the_stack_with_no_layer": 0.046}, "r2SCAN": {"vacuum_step_hafnia_less_silica_eV": -0.722, "slab_gap_eV": 4.166, "highest_filled_state_shares": {"Si": 0.0, "O": 0.95, "Hf": 0.05, "Ho": 0.0, "Lu": 0.0}, "lowest_empty_state_shares": {"Si": 0.01, "O": 0.51, "Hf": 0.4, "Ho": 0.03, "Lu": 0.04}, "threshold_shift_V": -0.805, "largest_force_left_eV_per_angstrom": 0.099, "dopants": {"Ho": {"effective_coordination_number": 4.4, "oxygen_bond_angstrom": 2.208, "share_of_its_oxygens_on_Si": 0.61, "share_of_its_oxygens_on_Hf": 0.44}, "Lu": {"effective_coordination_number": 5.54, "oxygen_bond_angstrom": 2.219, "share_of_its_oxygens_on_Si": 0.38, "share_of_its_oxygens_on_Hf": 0.62}}, "Si_O_Si_bridges": 40, "oxygens_on_one_Si": 16, "O_O_bonds": 0}, "structure_from_the_learned_potentials": {"cell_angstrom": [10.5, 10.5, 29.0], "elements": "Si Si O O Si O Si O Si Si O O O O O O Si O O Si O O Si O O O O O Si O O O O Si O O Si Si O O Si O Si Si O O Si Si O O O O O O Si O O O O O O O Si O O Si O Si Si O O Si O O O Hf Hf O Hf Hf O Hf Hf O O O O O O Hf O O O O O O O O O Hf Hf O O O Hf Hf O O O Hf O O O O Hf O Hf O O Hf Hf O Hf Hf Hf Hf O O O O O Hf O Hf O O O O O Hf O O O Hf O O O O O Ho Ho O Lu O O Ho O Lu Lu Ho Lu O O O", "tags": "10101111000111100010000110110000000110011110001110101001110001100001000111221222111212212211122122212112111212222121112212112121112222112121112211111111111111111111", "positions_angstrom": [[1.053, 3.898, 12.823], [3.743, 7.962, 6.144], [1.267, 5.508, 13.096], [6.683, 7.696, 8.039], [7.776, 7.355, 11.447], [1.163, 7.715, 9.527], [6.553, 10.22, 11.878], [2.71, 5.617, 9.184], [7.82, 4.75, 7.197], [2.595, 2.684, 7.473], [5.491, 1.182, 6.31], [1.301, 9.179, 12.156], [4.832, 5.61, 12.746], [5.57, 10.032, 13.263], [5.578, 10.037, 10.576], [7.615, 5.301, 8.715], [2.109, 6.927, 8.453], [10.08, 1.79, 8.309], [6.56, 6.818, 10.499], [6.416, 6.373, 8.923], [4.412, 10.348, 8.272], [3.906, 3.559, 7.792], [4.159, 0.345, 6.736], [7.284, 1.106, 11.879], [7.51, 8.907, 11.824], [9.396, 4.462, 7.033], [6.892, 4.221, 11.768], [3.998, 1.495, 10.538], [6.806, 7.455, 6.427], [1.114, 6.364, 7.321], [6.284, 1.548, 8.807], [2.072, 2.208, 8.909], [2.573, 7.153, 5.292], [4.028, 4.717, 8.913], [5.128, 5.672, 8.26], [10.211, 3.286, 10.241], [10.091, 8.168, 9.562], [6.64, 1.864, 7.241], [7.368, 5.939, 6.171], [2.11, 3.279, 11.71], [0.318, 10.281, 11.476], [1.635, 3.363, 14.275], [9.708, 0.032, 14.227], [9.496, 8.738, 6.499], [3.752, 9.564, 5.844], [1.523, 3.654, 6.8], [3.374, 2.24, 11.891], [0.573, 2.149, 9.56], [4.619, 4.316, 10.359], [0.493, 5.216, 5.104], [8.204, 6.728, 12.892], [6.892, 3.44, 6.964], [9.994, 3.574, 12.891], [9.544, 8.254, 8.06], [1.056, 6.641, 5.729], [9.245, 7.203, 10.628], [9.929, 9.581, 10.306], [0.96, 1.0, 10.678], [3.296, 7.754, 7.708], [2.926, 1.389, 6.583], [8.011, 1.134, 6.844], [0.206, 0.956, 15.104], [5.316, 4.33, 11.861], [10.473, 7.84, 5.546], [5.292, 7.533, 5.811], [9.605, 1.288, 6.815], [10.063, 10.273, 6.434], [5.046, 0.681, 9.549], [0.107, 3.94, 6.096], [7.954, 8.522, 5.957], [10.096, 2.412, 5.707], [4.324, 6.316, 14.115], [2.967, 0.686, 18.676], [5.3, 9.633, 16.71], [1.948, 3.978, 22.079], [8.668, 0.477, 23.461], [7.069, 3.003, 16.836], [4.666, 7.483, 21.886], [3.421, 0.48, 23.471], [6.082, 2.229, 22.36], [5.95, 5.662, 20.285], [2.078, 1.585, 15.071], [0.944, 0.256, 19.291], [9.919, 3.982, 21.875], [1.084, 2.421, 19.978], [9.918, 0.48, 21.879], [4.717, 2.233, 23.837], [9.857, 0.419, 12.64], [4.667, 0.483, 21.883], [0.835, 5.73, 22.361], [8.716, 2.672, 20.281], [1.756, 7.005, 16.584], [7.136, 0.59, 18.042], [9.916, 7.481, 21.876], [1.947, 7.481, 22.081], [5.722, 3.723, 18.057], [9.965, 2.232, 23.835], [7.525, 9.23, 23.885], [7.525, 5.725, 23.89], [6.834, 8.993, 18.03], [6.082, 9.23, 22.363], [5.824, 7.164, 17.991], [1.055, 4.499, 17.976], [2.274, 2.23, 23.896], [9.386, 7.424, 19.943], [8.04, 0.839, 19.827], [6.021, 1.87, 15.53], [2.276, 9.23, 23.895], [8.274, 9.032, 19.535], [3.42, 7.48, 23.472], [7.197, 0.479, 22.069], [4.667, 3.987, 21.885], [1.947, 0.48, 22.082], [3.143, 8.092, 18.751], [0.834, 2.229, 22.364], [6.317, 2.185, 20.252], [6.252, 0.044, 15.146], [3.571, 5.447, 18.61], [9.966, 9.226, 23.835], [8.671, 7.476, 23.462], [10.127, 4.003, 19.562], [7.524, 2.227, 23.884], [3.21, 9.705, 17.411], [4.772, 7.248, 19.723], [0.833, 9.229, 22.364], [1.754, 6.44, 18.504], [7.197, 3.98, 22.07], [10.301, 7.193, 18.265], [9.703, 0.79, 18.751], [5.744, 8.959, 19.913], [7.194, 7.477, 22.077], [3.42, 3.979, 23.472], [9.966, 5.727, 23.832], [8.67, 3.977, 23.46], [1.193, 9.718, 17.491], [8.034, 8.2, 16.539], [4.717, 5.73, 23.847], [10.021, 6.409, 15.098], [2.274, 5.73, 23.892], [7.075, 3.998, 19.772], [2.652, 2.548, 16.65], [0.725, 5.763, 20.241], [4.719, 9.232, 23.841], [6.08, 5.727, 22.368], [5.616, 6.877, 14.97], [8.472, 3.656, 18.099], [3.046, 10.251, 15.361], [4.62, 3.024, 12.561], [10.183, 8.982, 14.389], [10.471, 7.214, 13.021], [3.272, 9.487, 13.242], [8.624, 5.511, 19.918], [7.767, 6.535, 15.065], [0.579, 9.08, 20.27], [3.631, 5.306, 15.23], [2.88, 3.101, 18.662], [8.174, 0.138, 14.745], [10.37, 8.225, 16.434], [1.43, 5.22, 15.441], [8.519, 2.878, 11.543], [5.074, 5.542, 16.843], [2.876, 1.185, 13.058], [3.275, 7.48, 13.764], [6.97, 4.719, 15.898]]}, "structure_after_r2SCAN": {"cell_angstrom": [10.5, 10.5, 29.0], "elements": "Si Si O O Si O Si O Si Si O O O O O O Si O O Si O O Si O O O O O Si O O O O Si O O Si Si O O Si O Si Si O O Si Si O O O O O O Si O O O O O O O Si O O Si O Si Si O O Si O O O Hf Hf O Hf Hf O Hf Hf O O O O O O Hf O O O O O O O O O Hf Hf O O O Hf Hf O O O Hf O O O O Hf O Hf O O Hf Hf O Hf Hf Hf Hf O O O O O Hf O Hf O O O O O Hf O O O Hf O O O O O Ho Ho O Lu O O Ho O Lu Lu Ho Lu O O O", "tags": "10101111000111100010000110110000000110011110001110101001110001100001000111221222111212212211122122212112111212222121112212112121112222112121112211111111111111111111", "positions_angstrom": [[1.158, 3.715, 12.759], [3.743, 7.962, 6.144], [1.424, 5.318, 12.923], [6.683, 7.696, 8.039], [7.894, 7.227, 11.385], [1.195, 7.735, 9.51], [6.71, 10.086, 11.773], [2.718, 5.624, 9.199], [7.82, 4.75, 7.197], [2.595, 2.684, 7.473], [5.491, 1.182, 6.31], [1.454, 9.076, 12.046], [4.992, 5.523, 12.56], [5.738, 9.876, 13.131], [5.71, 9.937, 10.483], [7.615, 5.301, 8.715], [2.109, 6.927, 8.453], [10.08, 1.79, 8.309], [6.598, 6.771, 10.501], [6.416, 6.373, 8.923], [4.412, 10.348, 8.272], [3.906, 3.559, 7.792], [4.159, 0.345, 6.736], [7.455, 0.964, 11.78], [7.663, 8.776, 11.769], [9.396, 4.462, 7.033], [6.996, 4.064, 11.62], [4.061, 1.378, 10.498], [6.806, 7.455, 6.427], [1.114, 6.364, 7.321], [6.284, 1.548, 8.807], [2.072, 2.208, 8.909], [2.573, 7.153, 5.292], [4.028, 4.717, 8.913], [5.128, 5.672, 8.26], [10.278, 3.238, 10.278], [10.114, 8.129, 9.541], [6.64, 1.864, 7.241], [7.368, 5.939, 6.171], [2.188, 3.099, 11.624], [0.43, 10.18, 11.438], [1.797, 3.142, 14.178], [9.929, -0.13, 14.186], [9.496, 8.738, 6.499], [3.752, 9.564, 5.844], [1.523, 3.654, 6.8], [3.483, 2.128, 11.84], [0.595, 2.096, 9.557], [4.652, 4.208, 10.295], [0.493, 5.216, 5.104], [8.419, 6.565, 12.773], [6.892, 3.44, 6.964], [10.098, 3.404, 12.938], [9.544, 8.254, 8.06], [1.056, 6.641, 5.729], [9.32, 7.068, 10.515], [9.934, 9.495, 10.348], [1.006, 0.887, 10.583], [3.296, 7.754, 7.708], [2.926, 1.389, 6.583], [8.011, 1.134, 6.844], [0.471, 0.714, 15.089], [5.426, 4.199, 11.747], [10.473, 7.84, 5.546], [5.292, 7.533, 5.811], [9.605, 1.288, 6.815], [10.063, 10.273, 6.434], [5.121, 0.613, 9.529], [0.107, 3.94, 6.096], [7.954, 8.522, 5.957], [10.096, 2.412, 5.707], [4.541, 6.178, 13.966], [3.356, 0.331, 18.37], [5.593, 9.275, 16.51], [2.416, 3.532, 21.722], [9.135, 0.03, 23.104], [7.463, 2.682, 16.468], [5.134, 7.036, 21.529], [3.889, 0.033, 23.114], [6.55, 1.782, 22.003], [6.392, 5.241, 19.94], [2.346, 1.363, 14.949], [1.348, -0.115, 19.028], [10.386, 3.535, 21.518], [1.504, 2.059, 19.621], [10.385, 0.033, 21.522], [5.185, 1.786, 23.48], [10.046, 0.356, 12.629], [5.134, 0.036, 21.526], [1.302, 5.283, 22.004], [9.158, 2.279, 19.878], [2.129, 6.818, 16.356], [7.519, 0.188, 17.706], [10.383, 7.034, 21.519], [2.415, 7.034, 21.724], [6.153, 3.361, 17.75], [10.433, 1.785, 23.478], [7.993, 8.784, 23.528], [7.992, 5.278, 23.533], [7.169, 8.625, 17.772], [6.549, 8.783, 22.006], [6.208, 6.76, 17.668], [1.456, 4.216, 17.583], [2.742, 1.783, 23.539], [9.745, 7.031, 19.638], [8.451, 0.439, 19.477], [6.163, 1.619, 15.35], [2.743, 8.783, 23.538], [8.669, 8.658, 19.234], [3.887, 7.033, 23.116], [7.664, 0.032, 21.712], [5.135, 3.54, 21.528], [2.414, 0.033, 21.726], [3.552, 7.739, 18.51], [1.302, 1.782, 22.007], [6.77, 1.762, 19.902], [6.465, -0.191, 15.005], [3.956, 5.097, 18.35], [10.434, 8.779, 23.478], [9.138, 7.029, 23.105], [10.538, 3.626, 19.187], [7.991, 1.78, 23.527], [3.559, 9.326, 17.137], [5.176, 6.805, 19.411], [1.301, 8.782, 22.007], [2.152, 6.161, 18.25], [7.665, 3.533, 21.713], [10.652, 6.775, 17.967], [10.122, 0.374, 18.427], [6.165, 8.517, 19.64], [7.661, 7.03, 21.72], [3.887, 3.532, 23.115], [10.433, 5.28, 23.475], [9.138, 3.53, 23.103], [1.551, 9.39, 17.242], [8.402, 7.901, 16.327], [5.184, 5.283, 23.49], [10.308, 6.222, 14.897], [2.741, 5.283, 23.535], [7.502, 3.588, 19.42], [3.138, 2.303, 16.423], [1.175, 5.331, 19.905], [5.186, 8.785, 23.484], [6.547, 5.28, 22.011], [5.883, 6.621, 14.804], [8.897, 3.296, 17.714], [3.347, 10.026, 15.13], [4.726, 2.925, 12.495], [10.341, 8.796, 14.227], [10.68, 7.041, 12.867], [3.484, 9.341, 13.043], [9.052, 5.098, 19.598], [8.055, 6.278, 14.907], [1.014, 8.629, 19.917], [3.859, 5.1, 15.007], [3.298, 2.764, 18.415], [8.399, 0.03, 14.697], [10.677, 7.992, 16.247], [1.657, 5.004, 15.328], [8.633, 2.756, 11.57], [5.391, 5.138, 16.559], [3.031, 1.028, 12.963], [3.521, 7.368, 13.633], [7.297, 4.393, 15.562]]}, "notes_on_the_results": {"known_limit": "Where our DFT code holds a lanthanide's 4f shell in the core, it uses pslibrary's PAW files with an added f projector. That projector was set by agreement with VASP, so a repeat in VASP isn't wholly independent. "}, "run_times": ["melt and quench of 2 cells with the learned potential PET-MAD, 64 runs (164 atoms): 3,390 to 8,119 s each on 4 vCPUs (AMD EPYC).", "r²SCAN relaxation in our DFT code, 128 runs (164 atoms): 139 to 1,400 s each on 16 vCPUs (AMD EPYC, Intel Xeon).", "HSE06 single point in our DFT code, 4 runs (164 atoms): 642 to 1,086 s each on 16 vCPUs (AMD EPYC, Intel Xeon)."]}